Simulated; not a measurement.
{"formula": "Tl4I3Br", "space_group": "P2/c", "property": "orbital make-up of the electronic states", "method": {"name": "r²SCAN+rVV10, with Löwdin's projections of the states", "program": "our DFT code", "known_error": "In our tests on 61 crystals, our DFT code and VASP agreed within 0.05 eV on a centre and 1 point on a share nine times in ten, but another choice of orbitals often changes a share by 10 to 60% of itself, and typically moves a centre by 0.1 eV, or by 0.3 for an early metal's d and 0.7 for a metal's p."}, "notes": ["Our DFT code projects the states on free atoms' orbitals, made orthogonal by Löwdin's method, and our own script averages over energy, so counts and shares are approximate.", "A shell's centre is the mean energy of the middle 80% of its filled states, over all its element's atoms, and its marks are the means around their 10% and 90% points. Its count includes its share of the bonds, so a formally empty shell has one too.", "Energies are from the valence-band top, and states are counted down to −17 eV. A shell may have gaps between its marks, so its centre is a mean and needn't be a level. Weight in a distant band can pull a mark far out, and the centre too.", "The shares of the highest filled and the lowest empty state are means over any states that are degenerate with them. Those within 0.3 eV can differ, since a flatter band nearby can outweigh that state.", "The rest of the states lies in shells that aren't named, such as most elements' outer s, or in no orbital, as between the atoms.", "These states are calculated without spin–orbit coupling, which would split Br 4p, I 5p and Tl 6p.", "The remaining notes are on the crystal's structure and ground state.", "Without spin–orbit coupling, the gap in r²SCAN+rVV10 of a halide of Tl or Pb is typically about 10% too narrow.", "With spin–orbit coupling a gap in r²SCAN+rVV10 is usually too narrow, so it needn't be nearer the real one than the gap without."], "structure": {"cell": {"a": 8.402, "b": 9.72, "c": 8.421, "beta": 109.5}, "sites": [["Tl", "4g", 0.2558, 0.1344, 0.0087], ["Tl", "4g", 0.2635, 0.3798, 0.4975], ["I", "2e", 0, 0.1219, 0.25], ["I", "2e", 0, 0.6232, 0.25], ["I", "2f", 0.5, 0.8763, 0.25], ["Br", "2f", 0.5, 0.3792, 0.25]], "relaxed_in": "r²SCAN+rVV10", "starting_structure": "a calculated one from the Alexandria database"}, "values": {"filled_shells": {"Tl 6s": {"electrons_per_atom": 2.0, "centre_eV": -4.21, "lower_mark_eV": -5.3, "upper_mark_eV": -0.7}, "Tl 6p": {"electrons_per_atom": 0.9, "centre_eV": null, "lower_mark_eV": null, "upper_mark_eV": -1.2}, "I 5p": {"electrons_per_atom": 5.2, "centre_eV": -1.73, "lower_mark_eV": -3.7, "upper_mark_eV": -0.7}, "Br 4p": {"electrons_per_atom": 5.4, "centre_eV": -2.19, "lower_mark_eV": -3.9, "upper_mark_eV": -1.1}}, "shares_within_0.3_eV_of_the_valence_band_top_percent": {"I 5p": 55, "Tl 6s": 31, "Br 4p": 9, "Tl 6p": 3, "the rest": 1}, "shares_within_0.3_eV_of_the_conduction_band_bottom_percent": {"Tl 6p": 81, "I 5p": 2, "Tl 6s": 1, "Br 4p": 1, "the rest": 15}, "shares_of_the_highest_filled_state_percent": {"I 5p": 55, "Tl 6s": 34, "Br 4p": 10, "the rest": 1}, "shares_of_the_lowest_empty_state_percent": {"Tl 6p": 83, "the rest": 17}}, "ground_state": {"method": "r²SCAN+rVV10", "program": "our DFT code", "energy_above_hull_meV_per_atom": 28, "magnetic_order": "none"}, "notes_on_the_results": {"notes": ["Part of Tl 6p lies far down, among the s bands, which pull its lower mark down to −12.4 eV, and can pull its centre too, which comes out at −3.63 eV, so neither is given as a value."]}, "run_times": {"this_property": ["Our DFT code, r²SCAN+rVV10 single point with density of states (16 atoms, 48 k-points, 294-point k-mesh for the density of states): 2.1 min on 16 vCPUs (Intel Xeon)."]}}